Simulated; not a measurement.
{"formula": "SiO2", "space_group": "Pmma", "property": "orbital make-up of the electronic states", "method": {"name": "r²SCAN, with Löwdin's projections of the states", "program": "our DFT code", "known_error": "In our tests on 61 crystals, our DFT code and VASP agreed within 0.05 eV on a centre and 1 point on a share nine times in ten, but another choice of orbitals often changes a share by 10 to 60% of itself, and typically moves a centre by 0.1 eV, or by 0.3 for an early metal's d and 0.7 for a metal's p."}, "notes": ["Our DFT code projects the states on free atoms' orbitals, made orthogonal by Löwdin's method, and our own script averages over energy, so counts and shares are approximate.", "A shell's centre is the mean energy of the middle 80% of its filled states, over all its element's atoms, and its marks are the means around their 10% and 90% points. Its count includes its share of the bonds, so a formally empty shell has one too.", "What a shell has below the lowest energy that is counted, as in the 2s bands of N, O and F, is left out, so its count can be short.", "Energies are from the valence-band top, and states are counted down to −12 eV. A shell may have gaps between its marks, so its centre is a mean and needn't be a level. Weight in a distant band can pull a mark far out, and the centre too.", "The shares of the highest filled and the lowest empty state are means over any states that are degenerate with them. Those within 0.3 eV can differ, since a flatter band nearby can outweigh that state.", "The remaining notes are on the crystal's structure and ground state.", "The gap in r²SCAN is typically 20 to 30% too narrow, by our tests."], "caution": "Some of these results are doubtful; see the notes after them.", "structure": {"cell": {"a": 5.239, "b": 7.427, "c": 8.13}, "sites": [["Si", "2e", 0.25, 0, 0.1132], ["Si", "4k", 0.25, 0.288, 0.3953], ["O", "2a", 0, 0, 0], ["O", "2f", 0.25, 0.5, 0.3536], ["O", "4h", 0, 0.2355, 0.5], ["O", "4k", 0.25, 0.1788, 0.2253]], "relaxed_in": "r²SCAN", "starting_structure": "a calculated one from the Alexandria database"}, "values": {"filled_shells": {"Si 3p": {"electrons_per_atom": 0.9, "centre_eV": -4.79, "lower_mark_eV": -7.1, "upper_mark_eV": -1.9}, "O 2p": {"electrons_per_atom": 5.2, "centre_eV": -2.91, "lower_mark_eV": -7.1, "upper_mark_eV": -0.6}}, "shares_within_0.3_eV_of_the_valence_band_top_percent": {"O 2p": 99, "the rest": 1}, "shares_within_0.3_eV_of_the_conduction_band_bottom_percent": {"Si 3p": 7, "O 2p": 2, "the rest": 91}, "shares_of_the_highest_filled_state_percent": {"O 2p": 99, "the rest": 1}, "shares_of_the_lowest_empty_state_percent": {"O 2p": 1, "the rest": 99}}, "ground_state": {"method": "r²SCAN", "program": "our DFT code", "energy_above_hull_meV_per_atom": 20, "magnetic_order": "none"}, "notes_on_the_results": {"notes": ["The rest of the states lies in shells that aren't named, such as most elements' outer s, or in no orbital, as between the atoms. At the conduction-band bottom it is so large that the named shells are a poor description.", "The remaining notes are on the crystal's structure and ground state.", "The crystal lies 20 meV per atom above another structure of this formula, a measured one (COD 9005017) in space group P3_221."]}, "run_times": {"this_property": ["Our DFT code, r²SCAN single point with density of states (18 atoms, 60 k-points, 616-point k-mesh for the density of states): 18 s on 16 vCPUs (AMD EPYC)."]}}